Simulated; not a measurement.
{"film": "amorphous InGaZnO₄ of low density (4.75 g/cm³)", "defect": "none", "method": "Plane-wave PAW DFT in VASP 6.6.1, with the potentials In_d, Ga_d_GW, Zn, O and H, at 450 eV, in a periodic amorphous cell of about 72 metal atoms, made self-consistent at the one k-point (¼, ¼, ¼). Each run begins with a rough one in PBEsol, which in a charged cell gives a BRMIX warning, as it starts from neutral atoms. Every run is a single point at a structure that r²SCAN relaxed in our DFT code, in a cell that a learned potential had quenched. r²SCAN and LAK are meta-GGAs, and HSE06 is a screened hybrid. A shift is a core electron's binding energy, as XPS sees it, less its element's mean in the perfect cell. An initial-state shift has no hole, and is that of the depth of r²SCAN's 1s level, for the metals too. A shift with the hole comes from the cost in total energy of taking an electron from one atom's O 1s, In 3d, Ga 2p or Zn 2p shell and out of the cell, while the valence electrons relax, without spin, and the atoms and the other core electrons are held. That cost less the 1s level's depth is set against its mean over eight O, or two atoms of that metal, drawn at random from the perfect cell, and the difference is added to the initial-state shift. So a cell's drawn atoms of one element have the same mean shift in every method, and the methods' agreement on the metals is partly by construction. The crystals were relaxed in r²SCAN in VASP, and then run likewise. In, Ga and Zn count as bonded to O within 2.65, 2.35 and 2.5 Å, and to H within 2.45, 2.2 and 2.25, and H to O within 1.3.", "film's_making": "The film is modelled by 8 cubic, periodic and stoichiometric cells of 168 atoms, with no surface and no hydrogen of their own. A learned potential cooled each from a melt, at 10 K/ps from 1,900 to 700 K, in a swollen box that it then released, which left it less dense, with wider voids. r²SCAN relaxed the cells to zero pressure, though a cube keeps a shear stress of about 1 GPa, and aged them: it put a vacancy (neutral, and +2) or a proton at each O, or a hydride beside each metal atom, relaxed, undid that and relaxed again, and kept any form that was over 0.04 eV lower with no O–O or metal–metal bond. A wider search can still find lower ones. A sputtered or ALD film isn't made so, and its structure may differ.", "known_errors": "An initial-state shift can have the wrong sign beside a defect: in our first 450 or so defects, r²SCAN's hole added 0.4 to 1.0 eV at a hydroxyl, and took 0.3 to 1.0 eV from a metal with trapped electrons, 0.2 ± 0.1 from a hydride's metal and 0.1 ± 0.2 from an O beside a vacancy. Beside a charged defect that was alone, with no free carriers, the shifts would be roughly 0.2 eV higher for each positive charge and lower for each negative one, which can be 100% of them, and that isn't added. The few drawn atoms leave the zero of the shifts with a hole unsure by about 0.04 eV, or 8% of a shift of 0.5 eV. In five defects' cells, a cutoff of 600 eV or four k-points moved r²SCAN's shifts by at most 0.01 eV, or 2% of their mean size. Between gases, such shifts were within about 5% of those of PySCF with all electrons, though each metal had only two or three gases. No larger cell was tried, and no second code has repeated a film.", "lab_check": "Against hydroxyls' measured O 1s shifts in eight crystalline hydroxides and oxyhydroxides, r²SCAN's were 14% (0.16 eV) off on average, mostly too small, which passes our bar of 25%. LAK's and HSE06's were 12% off. In amorphous InGaZnO₄, ZnGa₂O₄ and ZnAl₂O₄, seven separations of O 1s from a metal's line, less the same in that metal's own oxide, were 92% (0.23 eV) off in r²SCAN, which misses that bar, though the sources themselves scatter by 0.1 to 0.3 eV. The shifts of metal–metal bonds in GaSe and InSe had the right sign and were 33% too small, but are too few for a test. No shift at a vacancy or a hydride was checked.", "series": "XPS shifts: perfect cells of amorphous InGaZnO₄ of low density (4.75 g/cm³)", "cell": {"name": "cell 6", "atoms": "In24 Ga24 Zn24 O96", "side_Å": 13.84, "film's_density_g/cm³": 4.75}, "atoms": [{"line": "In 3d of atom 11", "neighbours": "O at 2.04, 2.06, 2.13, 2.21 and 2.23 Å; nearest metal Ga at 3.13 Å", "initial-state_shift_in_r²SCAN_eV": -0.44, "shift_with_the_hole_eV": {"r²SCAN": -0.44, "LAK": -0.45, "HSE06": -0.45}}, {"line": "In 3d of atom 18", "neighbours": "O at 2.04, 2.11, 2.13, 2.16 and 2.20 Å; nearest metal In at 3.18 Å", "initial-state_shift_in_r²SCAN_eV": -0.06, "shift_with_the_hole_eV": {"r²SCAN": -0.06, "LAK": -0.05, "HSE06": -0.05}}, {"line": "Ga 2p of atom 29", "neighbours": "O at 1.83, 1.89, 1.90, 2.02 and 2.12 Å; nearest metal Zn at 2.90 Å", "initial-state_shift_in_r²SCAN_eV": -0.12, "shift_with_the_hole_eV": {"r²SCAN": -0.15, "LAK": -0.12, "HSE06": -0.13}}, {"line": "Ga 2p of atom 42", "neighbours": "O at 1.81, 1.82, 1.85 and 1.91 Å; nearest metal Ga at 3.10 Å", "initial-state_shift_in_r²SCAN_eV": -0.48, "shift_with_the_hole_eV": {"r²SCAN": -0.45, "LAK": -0.48, "HSE06": -0.47}}, {"line": "Zn 2p of atom 48", "neighbours": "O at 1.83, 1.90 and 2.06 Å; nearest metal In at 2.86 Å", "initial-state_shift_in_r²SCAN_eV": 0.58, "shift_with_the_hole_eV": {"r²SCAN": 0.51, "LAK": 0.52, "HSE06": 0.52}}, {"line": "Zn 2p of atom 51", "neighbours": "O at 1.88, 1.96, 1.99 and 2.03 Å; nearest metal Zn at 2.73 Å", "initial-state_shift_in_r²SCAN_eV": -0.35, "shift_with_the_hole_eV": {"r²SCAN": -0.28, "LAK": -0.28, "HSE06": -0.29}}, {"line": "O 1s of atom 76", "neighbours_(and_how_many_O_each_metal_has)": "Ga at 1.80 Å (4 O), Ga at 1.84 Å (4 O), Zn at 2.03 Å (4 O)", "initial-state_shift_in_r²SCAN_eV": -0.24, "shift_with_the_hole_eV": {"r²SCAN": 0.13, "LAK": 0.11, "HSE06": 0.14}}, {"line": "O 1s of atom 77", "neighbours_(and_how_many_O_each_metal_has)": "In at 2.01 Å (5 O), In at 2.09 Å (6 O), In at 2.11 Å (6 O)", "initial-state_shift_in_r²SCAN_eV": -0.07, "shift_with_the_hole_eV": {"r²SCAN": -0.14, "LAK": -0.12, "HSE06": -0.11}}, {"line": "O 1s of atom 100", "neighbours_(and_how_many_O_each_metal_has)": "Zn at 2.08 Å (4 O), In at 2.08 Å (5 O), In at 2.12 Å (4 O), Ga at 2.12 Å (5 O)", "initial-state_shift_in_r²SCAN_eV": 0.15, "shift_with_the_hole_eV": {"r²SCAN": 0.03, "LAK": 0.03, "HSE06": 0.06}}, {"line": "O 1s of atom 110", "neighbours_(and_how_many_O_each_metal_has)": "Zn at 1.84 Å (3 O), Zn at 1.85 Å (4 O), Zn at 1.96 Å (4 O)", "initial-state_shift_in_r²SCAN_eV": -0.29, "shift_with_the_hole_eV": {"r²SCAN": -0.3, "LAK": -0.32, "HSE06": -0.37}}, {"line": "O 1s of atom 111", "neighbours_(and_how_many_O_each_metal_has)": "Zn at 1.89 Å (4 O), In at 2.07 Å (5 O), In at 2.23 Å (5 O)", "initial-state_shift_in_r²SCAN_eV": -0.58, "shift_with_the_hole_eV": {"r²SCAN": -0.69, "LAK": -0.69, "HSE06": -0.71}}, {"line": "O 1s of atom 122", "neighbours_(and_how_many_O_each_metal_has)": "Zn at 2.00 Å (4 O), Zn at 2.05 Å (4 O), In at 2.11 Å (6 O), In at 2.15 Å (5 O)", "initial-state_shift_in_r²SCAN_eV": -0.12, "shift_with_the_hole_eV": {"r²SCAN": -0.26, "LAK": -0.3, "HSE06": -0.26}}, {"line": "O 1s of atom 130", "neighbours_(and_how_many_O_each_metal_has)": "Ga at 1.80 Å (4 O), In at 2.17 Å (5 O), In at 2.29 Å (5 O)", "initial-state_shift_in_r²SCAN_eV": -0.28, "shift_with_the_hole_eV": {"r²SCAN": -0.36, "LAK": -0.33, "HSE06": -0.35}}, {"line": "O 1s of atom 143", "neighbours_(and_how_many_O_each_metal_has)": "Ga at 1.85 Å (4 O), Ga at 1.88 Å (4 O), In at 2.20 Å (6 O)", "initial-state_shift_in_r²SCAN_eV": -0.25, "shift_with_the_hole_eV": {"r²SCAN": -0.08, "LAK": -0.07, "HSE06": -0.09}}], "initial-state_shifts_of_all_its_atoms_in_r²SCAN_eV": {"In": {"atoms": 24, "standard_deviation": 0.29, "least": -0.59, "most": 0.58, "mean_by_neighbours,_where_three_or_more_have_them": {"the 3 with 4 O": 0.39, "the 16 with 5 O": -0.01, "the 5 with 6 O": -0.21}}, "Ga": {"atoms": 24, "standard_deviation": 0.27, "least": -0.48, "most": 0.62, "mean_by_neighbours,_where_three_or_more_have_them": {"the 22 with 4 O": 0.02}}, "Zn": {"atoms": 24, "standard_deviation": 0.47, "least": -0.84, "most": 1.15, "mean_by_neighbours,_where_three_or_more_have_them": {"the 4 with 3 O": 0.79, "the 18 with 4 O": -0.18}}, "O": {"atoms": 96, "standard_deviation": 0.39, "least": -0.87, "most": 1.05, "mean_by_neighbours,_where_three_or_more_have_them": {"the 13 with Ga2Zn": 0.06, "the 4 with GaZn2": -0.28, "the 7 with In2Ga": -0.02, "the 4 with In2GaZn": 0.07, "the 6 with In2Zn": -0.22, "the 5 with In2Zn2": -0.16, "the 7 with In3": -0.16, "the 4 with In3Zn": 0.35, "the 10 with InGa2": 0.26, "the 17 with InGaZn": -0.07, "the 4 with InGaZn2": 0.38, "the 3 with InZn2": -0.45}}}, "mean_binding_energy_of_O_1s_less_a_metal_line's,_less_the_same_in_its_crystalline_oxide_eV": {"In 3d, against In₂O₃": {"r²SCAN": 0.05, "LAK": 0.07, "HSE06": 0.01}, "Ga 2p, against β-Ga₂O₃": {"r²SCAN": -0.29, "LAK": -0.26, "HSE06": -0.28}, "Zn 2p, against ZnO": {"r²SCAN": -0.3, "LAK": -0.24, "HSE06": -0.26}}, "mean_seconds_for_one_hole_on_16_vCPUs,_with_the_last_two_starting_from_r²SCAN's_orbitals": {"the start in PBEsol": 299, "r²SCAN": 494, "LAK": 616, "HSE06": 2907}, "run_times": ["r²SCAN ground state, with core levels and field gradients, in VASP (168 atoms): 1,453 s on 16 vCPUs (Intel Xeon).", "single points with a core hole in r²SCAN, then LAK, then HSE06, in VASP, 14 runs (168 atoms): 3,336 to 6,662 s each on 16 vCPUs (AMD EPYC, Intel Xeon).", "LAK ground state, with core levels and field gradients, in VASP (168 atoms): 980 s on 16 vCPUs (AMD EPYC).", "HSE06 ground state, with core levels and field gradients, in VASP (168 atoms): 4,156 s on 16 vCPUs (Intel Xeon)."]}